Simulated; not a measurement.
{"formula": "ScTiCo2Sb2", "space_group": "Pmn2_1", "property": "magnetic ground state among collinear orders", "method": {"name": "r²SCAN", "program": "dft", "known_error": "On metals of V to Ni other than oxides and halides in our tests, it told rightly whether a magnet has a net moment or is an antiferromagnet in 82 of 96, made strong magnets' net moments 14% too large on average, and gave moments to 13 of 22 that have no magnetic order. Its competing phases and elements may have used any of our builds. Put on one zero, their energies agreed within 0.13 meV per atom in nine of ten, but about one magnetic run in fifty ended in another state."}, "notes": ["The moments are spins alone, and a site's is that within a sphere whose radius is about 0.4 of its atom's shortest bond.", "A label such as Co1 counts that element's sites, in the structure's order.", "The values with spin–orbit coupling rest on a further run, with no atom moved and the spins started along c. All the others leave it out.", "Moments that are too large can reverse the polarisation's sign, as they do in iron.", "r²SCAN puts the magnetic metals Cr, Fe and Co too low in energy beside many of their compounds, so one that has been made can seem unstable, most of all where that element is among its competing phases.", "In our tests r²SCAN made most magnetic metals' net moments too large, a few by over half. A weak moment can be several times too large, and even a large one may not be real."], "caution": "Some of these results are doubtful; see the notes after them.", "values": {"magnetic_order": "ferromagnetic", "kind_of_order_is_decided_in_this_method": false, "net_moment_μB_per_formula_unit": 0.46, "magnetisation_T": 0.051, "site_moments_μB": {"Ti": -0.06, "Co1": 0.22, "Co2": 0.24}, "spin_polarisation_at_fermi_level_percent": -37, "with_spin_orbit": {"sizes_of_spin_moments_μB": {"Co": 0.26}, "net_spin_moment_μB_per_formula_unit": 0.55}, "without_it_on_the_same_k_points": {"sizes_of_spin_moments_μB": {"Co": 0.26}, "net_spin_moment_μB_per_formula_unit": 0.57}, "list_of_orders": [{"order": "parallel spins", "energy_meV_per_magnetic_atom": 0}, {"order": "spins opposed in all of the Co2–Ti pairs at 2.45 Å and none of the Co1–Co2 pairs at 4.12 Å (0.2 μB on Ti)", "energy_meV_per_magnetic_atom": 0.1}, {"order": "spins opposed in all of the Co1–Co2 pairs at 4.12 Å (0.2 μB on only half of the Co)", "energy_meV_per_magnetic_atom": 1.8}]}, "structure": {"cell": {"a": 4.22, "b": 8.429, "c": 5.965}, "sites": [["Sc", "2a", 0, 0.1269, 0], ["Ti", "2a", 0, 0.6234, 0.0103], ["Co", "2a", 0, 0.3831, 0.2626], ["Co", "2a", 0, 0.8633, 0.242], ["Sb", "2a", 0, 0.1284, 0.4978], ["Sb", "2a", 0, 0.6218, 0.5138]], "relaxed_in": "r²SCAN", "starting_structure": "a calculated one from the Open Quantum Materials Database"}, "ground_state": {"method": "r²SCAN", "program": "dft", "energy_above_hull_meV_per_atom": 83}, "notes_on_the_results": {"notes": ["By their coarse meshes of k-points, the list's energies can be several meV off.", "The polarisation is averaged over about 0.1 eV, and is negative since it favours the minority spin.", "The magnetic order is undecided, since the lowest states are too close to rank with confidence. One of them has opposed spins and no net moment, and the values are for another. DFT often gives a metal weak moments that the real one lacks, so this one's may not be real.", "No state is clearly lower than this one, of those found from 19 collinear starts. The list's distances and energies, per Co, are from rougher runs with fewer k-points, on the structure relaxed from parallel spins. With the full k-points, and relaxed only where that promised a gain, the best other state lies within 0.1 meV per Co of it. The list leaves out the state without moments, which lies at +2.1. One rougher run, whose opposed spins are slight within the atomic spheres, ended 1.8 meV per Co above parallel spins, and isn't counted among the other states."]}}